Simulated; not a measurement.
{"formula": "Ac2CuP2O", "space_group": "C2/m", "property": "electric field gradients and quadrupole couplings", "method": {"name": "r²SCAN", "program": "dft", "known_error": "In our tests on 74 crystals, 83 quadrupole couplings of various elements lay typically 10% from the measured ones, and within 25% four times in five, though small ones can be far off."}, "notes": ["The gradients are for atoms at rest. Vzz is the tensor's principal value of largest size. A coupling is the size of eQVzz/h, for the isotope's tabulated quadrupole moment Q (Stone, IAEA, INDC(NDS)-0833, 2021). A site's number counts its element's sites in the structure's order.", "We haven't compared a gradient at Ac1 and Ac2 with measurement, so the known error doesn't cover it.", "The values leave out spin–orbit coupling.", "The remaining notes are on the crystal's structure and ground state.", "r²SCAN puts Cu's and Ag's filled d levels too high, so such a compound's gap is typically 0.6 to 1.1 eV too narrow, and can close."], "caution": "Some of these results are doubtful; see the notes after them.", "structure": {"cell": {"a": 15.613, "b": 4.236, "c": 10.321, "beta": 128.99}, "sites": [["Ac", "4i", 0.1265, 0, 0.4496], ["Ac", "4i", 0.1733, 0, 0.1118], ["Cu", "4i", 0.4073, 0, 0.1937], ["P", "4i", 0.1414, 0, 0.7727], ["P", "4i", 0.4686, 0, 0.8671], ["O", "4i", 0.2754, 0, 0.4212]], "relaxed_in": "r²SCAN", "starting_structure": "a guess, made by putting other elements into another crystal's structure, and relaxing or resizing it with learned potentials"}, "values": {"sites": {"Ac1": {"Vzz_1e21_V_per_m2": 16.6, "asymmetry": 0.3}, "Ac2": {"Vzz_1e21_V_per_m2": -25.0, "asymmetry": 0.34}, "Cu": {"Vzz_1e21_V_per_m2": 11.1, "asymmetry": 0.33, "Vzz_axis": "at 87° to its shortest bond (to P)", "isotope": "63Cu", "quadrupole_coupling_size_MHz": 58.8, "highest_NQR_line_MHz": 29.9}, "P1": {"Vzz_1e21_V_per_m2": 2.7, "asymmetry": 0.69}, "P2": {"Vzz_1e21_V_per_m2": 11.1, "asymmetry": 0.34}, "O": {"Vzz_1e21_V_per_m2": 0.42, "asymmetry": 0.97, "isotope": "17O", "quadrupole_coupling_size_MHz": 0.26, "highest_NQR_line_MHz": 0.069}}}, "ground_state": {"method": "r²SCAN", "program": "dft", "energy_above_hull_meV_per_atom": 0, "magnetic_order": "none"}, "notes_on_the_results": {"notes": ["By Löwdin's projections, Cu's d orbitals hold 9.72 electrons, and dxy + dx²−y² − (dxz + dyz)/2 − dz² is −0.03, with z along the axis of Vzz. These counts move charge from anions to cations, so they compare only between sites with like neighbours, and to about 0.03 electron. A positive imbalance makes Vzz more positive, but uneven p orbitals, which aren't counted, often outweigh it.", "Where the asymmetry is near 1, Vzz's sign and axis say little."]}, "run_times": {"this_property": ["r²SCAN single point with electric field gradients (12 atoms, 135 k-points): 23 s on 4 vCPUs (AMD EPYC).", "r²SCAN single point (12 atoms, 135 k-points): 30 s on 4 vCPUs (AMD EPYC).", "Together these used 3.5 vCPU-minutes."]}}